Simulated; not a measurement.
{"formula": "AlPuO3", "space_group": "Pm-3m", "property": "band gap", "method": {"name": "HSE06, without phonons or spin–orbit coupling", "program": "dft", "known_error": "We have no test on such magnets, and in our tests on four magnetic dioxides of actinides HSE06 missed the measured gap by 0.3 eV on average."}, "notes": ["Whether the gap is direct is judged in the zone of the magnetic cell, which is twice as large as the crystal's primitive cell and folds its bands.", "Spin–orbit coupling, which is left out, splits a partly filled f shell, and may change this gap markedly.", "The remaining notes are on the crystal's structure and ground state.", "A partly filled 5f shell has several states in r²SCAN, and a calculation can end in one that is up to 0.1 eV per atom above the lowest, with another gap and another ranking of the magnetic orders.", "r²SCAN puts the filled 5f levels of plutonium too high and the empty ones too low, so the real gap may be much wider than r²SCAN's, as it was by 1.5 to 2 eV in our tests of three dioxides.", "r²SCAN can choose the wrong magnetic order, or give one to a crystal that really has none."], "caution": "The crystal's structure or ground state is in some doubt; see the notes after the results.", "structure": {"cell": {"a": 3.745}, "sites": [["Al", "1a", 0, 0, 0], ["Pu", "1b", 0.5, 0.5, 0.5], ["O", "3d", 0.5, 0, 0]], "relaxed_in": "r²SCAN", "starting_structure": "a calculated one from the Open Quantum Materials Database"}, "values": {"band_gap_eV": 2.64, "gap_type": "indirect", "least_direct_gap_eV": 2.79, "band_gap_with_spin_orbit_eV": null}, "ground_state": {"method": "r²SCAN", "program": "dft", "energy_above_hull_meV_per_atom": 23, "band_gap_eV": 0.2, "band_gap_with_spin_orbit_eV": 0.17, "magnetic_order": "antiferromagnetic"}, "notes_on_the_results": {"notes": ["HSE06 with spin–orbit coupling isn't set up here for magnets. The change that the coupling makes in r²SCAN would leave a gap of 2.62 eV, but what it does to this partly filled shell there needn't hold in HSE06.", "The remaining notes are on the crystal's structure and ground state.", "The crystal lies 23 meV per atom above another structure of this formula, one built by analogy in space group Pnma.", "The ground state's moments on plutonium are the spins alone, without the orbital moments that spin–orbit coupling brings. The real moments on plutonium, and their order, may be quite different, or they may vanish.", "A distortion to a lower symmetry strains the crystal by up to 1.2%, which is averaged out in the structure that is given."]}, "run_times": {"this_property": ["HSE06 single point with band energies, 2 runs (10 atoms, 75 k-points, bands at 6 k-points, spin-polarised): 58 to 77 s each on 16 vCPUs (Intel Xeon).", "PBEsol+U single point, 2 runs (10 atoms, 3×3×3 k-mesh, spin-polarised): 5 to 6 s each on 4 vCPUs (Intel Xeon).", "PBEsol+U search for the lowest filling of the orbitals (10 atoms, 3×3×3 k-mesh, spin-polarised, light settings): 9 s on 4 vCPUs (Intel Xeon).", "Together these used 37 vCPU-minutes."]}}